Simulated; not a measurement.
{"formula": "Ca3(PO4)2", "space_group": "R-3m", "property": "point defect", "of": {"defect": "Gd on Ca's site", "site": ["Ca", "3a", 0, 0, 0]}, "method": {"name": "HSE06 supercell at one k-point, with the atoms held where r²SCAN left them after a search in PBEsol, and corrected for its size, with the 4f electrons of Gd held in the core, as many as Gd³⁺ has", "program": "VASP 6.6.1, with our DFT code for the band gap and the permittivities, and pydefect 0.10.1 for the correction", "known_error": "This sort of defect wasn't checked systematically, but donors' levels deeper than 0.1 eV were 0.3 eV from measured ones on average, and anion vacancies' 0.5 eV; any level at which the 4f shell of Gd gains or loses an electron is missing, and so is any charge that needs one."}, "notes": ["The 4f electrons of Gd are held in the core, so any band edge, level or trapping that they would bring is left out.", "This Gd has its usual valence at a charge of +1, so at −1 and −3 the last electrons may be trapped on the host's atoms beside it. Only the nearest neighbours are listed, so longer bonds may be left out.", "The remaining notes are on the crystal's structure and ground state.", "The measured crystal that matches it was made under high pressure, and may be only metastable at normal pressure.", "A real form can lie above another if it is made at high pressure or temperature. DFT can also misrank two forms, as r²SCAN puts rutile above anatase, and hcp Co above bcc.", "The gap in r²SCAN is typically 20 to 30% too narrow, by our tests."], "caution": "Some of these results are doubtful; see the notes after them.", "structure": {"cell": {"a": 5.245, "c": 18.638}, "sites": [["Ca", "3a", 0, 0, 0], ["Ca", "6c", 0, 0, 0.2032], ["P", "6c", 0, 0, 0.4051], ["O", "6c", 0, 0, 0.3233], ["O", "18h", 0.1602, 0.8398, 0.567]], "relaxed_in": "r²SCAN", "starting_structure": "a measured one from the Crystallography Open Database"}, "values": {"host_band_gap_eV": 7.48, "stable_charges": null, "transition_levels": [{"charges": "+1/-1", "above_valence_band_eV": null, "below_conduction_band_eV": null}, {"charges": "-1/-3", "above_valence_band_eV": null, "below_conduction_band_eV": null}]}, "ground_state": {"method": "r²SCAN", "program": "our DFT code", "energy_above_hull_meV_per_atom": 15, "magnetic_order": "none"}, "notes_on_the_results": {"notes": ["Charges from +1 to −3 were calculated, in a supercell of 78 atoms whose images lie 10.1 Å apart. There, at one mean-value k-point, away from Γ, VASP relaxed 23 defect structures with PBEsol, and then, with r²SCAN, the best at each charge that the defect held. A relaxation stops, often at its first step in the second functional, once it is predicted to gain under 4 meV more in the first or 8 meV in the second, and that gain is counted. One that runs out of steps may have up to 50 meV left. The size correction (after Kumagai and Oba) uses a static permittivity of 9 to 35 by axis. Of two sites it is on the one that is lowest at a charge of +1, by 0.16 eV in PBEsol. Its other charges were started only there, and on another site its levels may differ.", "VASP then ran HSE06 on five of the defect's structures and on the perfect cell, with the atoms held. Those are the states that were stable in r²SCAN or might become so, and the hybrid hasn't tested any other charge. The valence-band top is the perfect cell's highest level, moved by r²SCAN's step from its k-point to the true top, and the gap of 7.5 eV is HSE06's by our DFT code.", "As the Fermi level rises through the gap, the defect's charge seems to go from +1 to −1, then −3. (+1/−1) isn't settled: at a charge of 0, the study in r²SCAN, with self-interaction taken out, traps its electron, and the hybrid binds it less than that study does, and by under 0.6 eV if at all, on a structure from that study. Whatever that state's energy, the charges +1 and −1 cross 6.13 eV above the valence-band top and 1.35 eV below the conduction-band bottom, so the donor level is at least that deep. The charge of −1 may not be stable at all, since the state at a charge of 0 may lie lower. (−1/−3) isn't settled, and came out 6.61 eV above the valence-band top and 0.88 eV below the conduction-band bottom. It takes more than one electron at once (negative U), and there the charge −2 lies 0.18 eV higher.", "Counting from the valence-band top, the study from r²SCAN's energies, in the same gap, has (+1/0) at 5.36 eV; (0/−3) unsettled at 6.65 eV. That study's energy at a charge of 0 isn't plain r²SCAN's, whose self-interaction tends to spread a carrier. The trapped electron's energy is taken from its orbital, as calculated in the same structure without that carrier. Not all of that study's levels are settled.", "At a charge of +1, it has 8 O at 2.38 to 2.58 Å, where Ca had 6 O at 2.43 Å. At a charge of −1, it has 7 O at 2.19 to 2.67 Å, where Ca had 6 O at 2.43 Å (of which 1 O is now 2.75 Å away), and lies 0.4 Å off the site, and one O atom has moved 1.0 Å away from the defect's site. At a charge of −3, it has 7 O at 2.36 to 2.84 Å and 1 P at 2.63 Å, where Ca had 7 O at 2.43 to 3.03 Å, and one O atom has moved 0.8 Å away from the defect's site.", "With self-interaction taken out, the study in r²SCAN traps an electron 2.13 eV from the conduction-band bottom, at a charge of 0. Methods can differ by half an eV or more on such a carrier, even on one structure.", "These further numbers aren't settled. A state at a charge of 0 isn't counted, since a carrier is bound less than in r²SCAN with its self-interaction taken out. If it is counted, then by HSE06's own states, at +1, 0, −1, −2 and −3, the metastable (+1/0) lies 0.10 eV below the conduction-band bottom.", "HSE06 often makes so wide a gap too narrow, by a few tenths of an eV or, in the widest, by over 2 eV, so levels may lie further from one edge or both than is given, and one just inside the true gap may be missed.", "The remaining notes are on the crystal's structure and ground state.", "The crystal lies 15 meV per atom above another structure of this formula, one from the Materials Project in space group R3."]}, "run_times": {"this_property": ["Our DFT code, r²SCAN single point (13 atoms, 108 k-points): 6 s on 4 vCPUs (Intel Xeon).", "Our DFT code, HSE06 single point with band energies (13 atoms, 36 k-points, bands at 1 k-point): 14 s on 16 vCPUs (AMD EPYC).", "Our DFT code, r²SCAN single point with band energies (13 atoms, 196 k-points, bands at 4 k-points): 7 s on 4 vCPUs (Intel Xeon).", "Our DFT code, r²SCAN DFPT Γ-point phonons, permittivity and Born charges with their ground state (13 atoms, 108 k-points, further k-points of its own for the field's response): 18 s on 16 vCPUs (AMD EPYC).", "pydefect, finite-size charge corrections, 39 runs: 2 to 5 s each on 4 vCPUs, summing to 1.7 min.", "Its runs, timed or not, include those on the perfect crystal, and the semilocal search for the defect's structures."]}}